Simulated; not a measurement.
{"formula": "SrBPO5", "space_group": "P3_121", "property": "Seebeck coefficient against doping and temperature", "of": {"carriers": "electrons"}, "method": {"name": "Boltzmann equation at a constant relaxation time, on r²SCAN's bands with spin–orbit coupling", "program": "The DFT code and BoltzTraP2 26.3.1"}, "notes": ["BoltzTraP2 interpolated the bands from 110 k-points that symmetry leaves distinct, and misses further points near the edges by about 1 meV.", "Each mass is that of one parabolic band with as many electrons and the same conductivity or Seebeck coefficient.", "The values without an axis are for grains of all orientations side by side.", "While one sign of carrier conducts, the coefficient depends on how the relaxation time changes with energy, and not on its length. The second set of values has scattering in proportion to the density of states, which in doped crystals missed measurements by more, nearly always falling short, and sometimes had the wrong sign.", "The highest power factor is sought among the dopings of 10¹⁷ to 10²¹ per cm³ that give the coefficient the carriers' own sign, and leave the Fermi level within 0.5 eV of the gap.", "Doping only moves the Fermi level in the static crystal's bands, which is crude at 10²¹ per cm³. Phonon drag and polarons are left out, and whether the crystal can be so doped or so heated isn't calculated.", "The remaining notes are on the crystal's structure and ground state.", "The gap in r²SCAN is typically 20 to 30% too narrow, by our tests."], "caution": "Some of these results are doubtful; see the notes after them.", "values": {"net_doping_per_cm3": [1e+18, 1e+19, 1e+20, 1e+21], "seebeck_coefficient_microvolt_per_K": {"300 K": [-403, -212, -68, null], "600 K": [-493, -297, -123, null], "900 K": [-546, -349, -165, null]}, "seebeck_coefficient_with_scattering_by_density_of_states_microvolt_per_K": {"300 K": [-353, -169, -44, null], "600 K": [-444, -250, -86, null], "900 K": [-496, -300, -122, null]}, "seebeck_coefficient_by_axis_microvolt_per_K": {"a": {"300 K": [-403, -212, -68, null], "600 K": [-493, -297, -123, null], "900 K": [-546, -349, -165, null]}, "c": {"300 K": [-403, -212, -68, null], "600 K": [-493, -297, -123, null], "900 K": [-546, -349, -165, null]}}, "conductivity_over_relaxation_time_1e18_per_ohm_m_s": {"300 K": [0.056, 0.56, 5.4, null], "600 K": [0.055, 0.55, 5.3, null], "900 K": [0.053, 0.53, 5.2, null]}, "conductivity_over_relaxation_time_by_axis_1e18_per_ohm_m_s": {"a": {"300 K": [0.056, 0.56, 5.3, null], "600 K": [0.054, 0.54, 5.2, null], "900 K": [0.053, 0.53, 5.1, null]}, "c": {"300 K": [0.057, 0.57, 5.5, null], "600 K": [0.055, 0.55, 5.4, null], "900 K": [0.054, 0.54, 5.2, null]}}, "fermi_level_above_the_conduction_band_bottom_eV": {"300 K": [-0.06, 0.01, 0.15, null], "600 K": [-0.17, -0.04, 0.14, null], "900 K": [-0.3, -0.12, 0.11, null]}, "conductivity_mass_in_electron_masses": {"300 K": [0.5, 0.5, 0.52, null], "600 K": [0.52, 0.52, 0.53, null], "900 K": [0.53, 0.53, 0.55, null]}, "seebeck_mass_in_electron_masses": {"300 K": [0.49, 0.49, 0.5, null], "600 K": [0.5, 0.5, 0.5, null], "900 K": [0.5, 0.5, 0.51, null]}, "highest_power_factor_over_relaxation_time_1e10_W_per_m_K2_s": {"300 K": 2.9, "600 K": 8.0, "900 K": 14}, "doping_at_that_power_factor_per_cm3": {"300 K": 3e+19, "600 K": 8e+19, "900 K": 1e+20}, "seebeck_coefficient_at_that_power_factor_microvolt_per_K": {"300 K": -129, "600 K": -136, "900 K": -139}, "gap_of_these_bands_eV": 6.28}, "structure": {"cell": {"a": 6.864, "c": 6.823}, "sites": [["Sr", "3a", 0.3936, 0, "1/3"], ["B", "3a", 0.9013, 0, "1/3"], ["P", "3b", 0.4047, 0, "5/6"], ["O", "3b", 0.9557, 0, "5/6"], ["O", "6c", 0.1381, 0.5869, 0.3119], ["O", "6c", 0.1498, 0.3373, 0.0387]], "relaxed_in": "r²SCAN", "starting_structure": "a measured one from the Crystallography Open Database"}, "ground_state": {"method": "r²SCAN", "program": "dft", "energy_above_hull_meV_per_atom": 0, "magnetic_order": "none"}, "notes_on_the_results": {"notes": ["The bands have a gap of 6.28 eV, against a gap of 6.28 eV without spin–orbit coupling.", "Within 0.3 eV of their bottom, the conduction bands have minima at Γ (one valley).", "A null Seebeck coefficient at one doping is where the Fermi level would lie over 0.5 eV beyond the gap, which wasn't calculated."], "on_the_method": {"known_error": "In our only tests with gaps over 1 eV in r²SCAN, on three oxides and TiCoSb, whose gaps reach 2.2 eV, it fell short of all 14 measured coefficients, typically by a third."}}, "run_times": {"this_property": ["r²SCAN+SOC single point with band energies, 3 runs (24 atoms, 48 k-points): from 40 s (bands at 24 k-points) to 72 s (bands at 79 k-points) on 16 vCPUs (AMD EPYC), summing to 2.6 min.", "BoltzTraP2, band interpolation and Boltzmann transport (24 atoms, 18 bands, 110 irreducible k-points): 4 s on 4 vCPUs (AMD EPYC).", "BoltzTraP2, band interpolation and search for valleys (24 atoms, 18 bands, 110 irreducible k-points): 2 s on 4 vCPUs (AMD EPYC).", "Together these used 43 vCPU-minutes."]}}